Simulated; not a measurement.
{"formula": "Rb2Mn(SeO4)2·6H2O", "space_group": "P2_1/c", "property": "a calculation that gave no result", "of": {"calculation": "magnetocrystalline anisotropy", "settings": {"functional": "r2SCAN", "self-consistent": false}}, "method": {"name": "magnetocrystalline anisotropy, for the crystal as relaxed in r²SCAN+U (U = 1.7 eV on Mn)", "program": "dft"}, "notes": ["The remaining notes are on the crystal's structure and ground state.", "In our tests on oxides of divalent Mn or Ni, the gap in r²SCAN with a U was mostly too narrow, by up to 1.8 eV.", "r²SCAN+U can choose the wrong magnetic order, or give one to a crystal that really has none."], "caution": "The crystal's structure or ground state is in some doubt; see the notes after the results.", "structure": {"cell": {"a": 6.392, "b": 12.702, "c": 9.399, "beta": 104.88}, "sites": [["Rb", "4e", 0.3427, 0.156, 0.6361], ["Mn", "2a", 0, 0, 0], ["H", "4e", 0.0082, 0.6884, 0.6518], ["H", "4e", 0.0749, 0.5996, 0.7718], ["H", "4e", 0.0994, 0.1265, 0.2492], ["H", "4e", 0.3203, 0.0908, 0.2167], ["H", "4e", 0.3347, 0.643, 0.5244], ["H", "4e", 0.345, 0.5615, 0.4014], ["Se", "4e", 0.2713, 0.6357, 0.093], ["O", "4e", 0.0217, 0.1151, 0.826], ["O", "4e", 0.0397, 0.678, 0.12], ["O", "4e", 0.1706, 0.1126, 0.1704], ["O", "4e", 0.2293, 0.5661, 0.9411], ["O", "4e", 0.3017, 0.5695, 0.4938], ["O", "4e", 0.3997, 0.5605, 0.2315], ["O", "4e", 0.4294, 0.7368, 0.0847]], "relaxed_in": "r²SCAN+U (U = 1.7 eV on Mn)", "starting_structure": "a measured one from the Crystallography Open Database"}, "ground_state": {"method": "r²SCAN+U", "program": "dft", "energy_above_hull_meV_per_atom": 0, "magnetic_order": "ferromagnetic", "kind_of_order_is_decided_in_this_method": false}, "notes_on_the_results": {"notes": ["The anisotropy is not settled, since second variation comes out unstable, and self-consistent runs alone aren't made for an order of so low a symmetry. The finest k-mesh has 12 points, with a smearing of 0.05 eV. An unstable response may be the method's fault, or the calculated collinear order may be no minimum.", "The remaining notes are on the crystal's structure and ground state.", "The magnetic order is undecided, since the lowest states are too close to rank with confidence."]}, "run_times": {"this_calculation": ["r²SCAN single point with force-theorem magnetic anisotropy, stopped by an error, 3 runs (62 atoms, 12 k-points, spin-polarised): 1.8 to 3.9 min each on 16 vCPUs (AMD EPYC), summing to 7.6 min.", "r²SCAN single point (62 atoms, 12 k-points, spin-polarised): 38 s on 16 vCPUs (AMD EPYC).", "pymatgen, Ewald sums of magnetic dipoles: 1 s on 4 vCPUs (AMD EPYC).", "Together these used 2.2 vCPU-hours."]}}